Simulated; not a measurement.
{"property": "XPS core-level shifts at a defect", "host": "zinc-blende ZnS", "formula": "ZnS", "space_group": "F-43m", "defect": "Cl on a site of S", "symbol": "Cl_S(+1)", "charge": 1, "series": ["Core-level shifts of the host's atoms around a guest on a site of S in zinc-blende ZnS"], "method": "Every value is calculated by DFT, and not measured, in the plane-wave PAW program VASP 6.6.1. The cell has 216 sites, on a lattice from r²SCAN in our DFT code, with one mean-value k-point, a cutoff of 320 eV, a finer grid for the density than usual and the PAW files Cl_GW, S_GW and Zn. The start is the lowest state of this charge in an earlier search of many sites, shapes and spins, in r²SCAN and HSE06. Its relaxation is in the meta-GGA r²SCAN, as a closed shell. That state's bonds, charges and core levels are used to choose at most three atoms, within 5.5 Å of the defect. On that structure, r²SCAN, the screened hybrid HSE06 and the GGA PBEsol give each one's binding energy as the difference of two total energies (ΔSCF), without and with a whole core hole. Its electron leaves the cell, the valence electrons relax, and the atoms and the other core electrons are held. The hole has no spin, and there is no spin–orbit coupling. Such an energy holds a constant of the PAW file, so only its shift is given, from a reference in the same supercell. Our own code aligns each cell with the perfect one by its far atoms' core levels, and takes out the potential of a charged defect's images, as Kumagai and Oba's point charges (Phys. Rev. B 89, 195205) in the crystal's calculated static permittivity. Bader charges are from critic2, with the smooth valence density summed in the whole density's basins, so they can differ from all-electron ones. The warm-ups start from neutral atoms' density, which in a charged cell draws a harmless warning from VASP's mixer (BRMIX).", "definitions": "A positive shift is to a higher binding energy. It's that between two peaks of one sample, with one Fermi level, in the limit of few defects. A defect that moves the Fermi level also moves all the peaks together, which isn't counted. A charged defect's own potential is counted, with no screening by free carriers or by a nearby defect of the other sign. The initial-state part is from the Kohn–Sham core level in the ground state, and the screening part is the rest, which is negative where the electrons screen the hole better than at the reference. The final state is the one that an SCF with a closed shell reached, and there are no satellites, widths or intensities. Few atoms lie beside a dilute defect, so a shift doesn't show that its peak could be seen. A small v is a vacancy.", "lab_check": "This method missed its lab check, whose mark was a mean miss of 25%. On 36 shifts of a host's atom with one or two known bonds changed, r²SCAN's mean miss was 0.63 eV, or 56% of the measured shifts' mean size (59% in HSE06 and 52% in PBEsol). Of the 34 that were measured at 0.3 eV or more, it gave 33 the right sign and 1 almost no shift, but it gave the smaller shift of Si–H in silicon the wrong sign. All are lines of O, C, Si, Ge or As, so no metal's line was checked, and none was measured at a lone defect in a bulk crystal. They are of the same bond at a surface, at an interface or in a film, where its strain, screening and charge differ. Our shift was too large in 13 of the 14 where our defect was charged (mostly O–H), and too small in 15 of the 22 where it was neutral. On 6 shifts between two forms of a guest, mostly in heavily doped or implanted samples, r²SCAN's mean miss was 2.55 eV (89%), with every sign right. Most of that miss is from two shifts in SiO₂ between forms of opposite charge, which it made about 2.5 times too large.", "known_error": "In our tests in r²SCAN, a cell about twice as large moved 35 shifts at 16 charged defects by a mean 0.02 eV (1.5% of their mean size) and at most 0.08, and 12 shifts at 6 neutral ones by a mean 0.04 eV (6%) and at most 0.15, at a deep defect in silicon. A cutoff of 600 eV with harder PAW files for the light elements moved 20 shifts by a mean 0.01 eV (0.7%). Like atoms' core levels in the perfect cells differ by up to 0.04 eV, and mostly by under 0.01, so a shift of under 0.1 eV means little. Searching 61 defects again, with three times the random moves, found a lower state at 7 of their 183 stable charges (4%).", "notes": ["Cl's own line isn't given, as this defect is the reference for Cl's other forms in this crystal.", "In our tests on a few gas molecules, the frozen core of this PAW file for S made S 2p shifts about 6% larger than all-electron ΔSCF's in PySCF."], "lines": [{"line": "Zn 2p", "atom": "Zn5", "which": "the Zn whose bonds the defect changes most, or one of several such, which is on or near a site of its own, 2.6 Å from the nearest part of the defect", "neighbours_in_r²SCAN": "3 S at 2.28 to 2.29 Å and 1 Cl at 2.57 Å", "Bader_charge_in_r²SCAN_e": 0.96, "against": "the line of Zn in the perfect crystal", "shift_eV": {"r²SCAN": 0.78, "HSE06": 0.81, "PBEsol": 0.72}, "agreement_between_methods": "The three methods agree on the sign. They span 0.09 eV, or 12% of their mean size.", "parts_in_r²SCAN_eV": {"initial_state": 0.68, "screening": 0.1}, "alignment_and_images_included_in_r²SCAN_eV": 0.27, "reference_sites_in_r²SCAN": [{"neighbours": "4 S at 2.33 Å", "Bader_charge_e": 0.94}]}, {"line": "S 2p", "atom": "S7", "which": "of the S at and around the defect, the one with the largest initial-state shift, which is on or near a site of its own, 3.8 Å from the nearest part of the defect", "neighbours_in_r²SCAN": "4 Zn at 2.29 to 2.36 Å", "Bader_charge_in_r²SCAN_e": -0.93, "against": "the line of S in the perfect crystal", "shift_eV": {"r²SCAN": 0.45, "HSE06": 0.46, "PBEsol": 0.43}, "agreement_between_methods": "The three methods agree on the sign. They span 0.03 eV, or 7% of their mean size.", "parts_in_r²SCAN_eV": {"initial_state": 0.45, "screening": 0.0}, "alignment_and_images_included_in_r²SCAN_eV": 0.27, "reference_sites_in_r²SCAN": [{"neighbours": "4 Zn at 2.33 Å", "Bader_charge_e": -0.94}]}], "structure_in_r²SCAN": {"shape": "One Cl lies on a 4-fold site of S, with 4 Zn at 2.56 to 2.57 Å.", "largest_force_eV_per_Å": 0.03, "triplet_above_the_closed_shell_at_this_structure_and_k_point_eV": 3.15, "nearest_and_most_shifted_atoms": {"columns": "atom, x, y and z (Å from the defect's middle), Bader charge (e), and initial-state shift (eV; S 2p and Zn 2p) from its own site in the perfect crystal, or for one of the defect's own atoms from its reference", "rows": ["Cl1 0.000 0.000 0.000 -0.66 –", "Zn2 1.478 -1.478 1.480 +0.96 +0.67", "Zn3 -1.482 1.479 1.481 +0.96 +0.67", "Zn4 -1.482 -1.484 -1.479 +0.96 +0.68", "Zn5 1.487 1.483 -1.482 +0.96 +0.68", "S6 -2.701 0.016 -2.700 -0.93 +0.44", "S7 -0.014 2.702 -2.701 -0.93 +0.45", "S8 2.702 -2.701 -0.015 -0.93 +0.44", "S9 0.017 -2.703 -2.700 -0.93 +0.44", "S10 0.016 2.702 2.702 -0.93 +0.44", "S11 -2.701 2.703 -0.016 -0.93 +0.44", "S12 2.703 0.017 2.702 -0.93 +0.44", "S13 2.704 -0.017 -2.702 -0.93 +0.44", "S14 -0.016 -2.702 2.704 -0.93 +0.44", "S15 -2.702 -2.704 0.019 -0.93 +0.44", "S16 -2.701 -0.017 2.705 -0.93 +0.44", "S17 2.704 2.703 0.019 -0.93 +0.45"]}, "primitive_cell_Å": ["2.6951 -2.6951 0.0000", "-2.6951 0.0000 -2.6951", "2.6951 2.6951 0.0000"], "supercell_matrix": [[-3, 0, 3], [-3, 0, -3], [-3, -6, -3]], "nearest_image_Å": 16.2}, "run_times": ["r²SCAN relaxation in VASP, with core levels and a triplet's single point (216 atoms): 1,536 s on 16 vCPUs (AMD EPYC).", "r²SCAN relaxation of the perfect cell in VASP, with core levels (216 atoms): 794 s on 16 vCPUs (Intel Xeon).", "r²SCAN single point in VASP, and its Bader charges in critic2, 2 runs (216 atoms): 1,267 to 1,462 s each on 16 vCPUs (AMD EPYC, Intel Xeon).", "r²SCAN single points without a core hole and with each, in VASP, from a semilocal warm-up, 3 runs (216 atoms): 1,336 to 2,495 s each on 16 vCPUs (AMD EPYC).", "HSE06 single point without a core hole, in VASP, from a semilocal warm-up, 2 runs (216 atoms): 3,225 to 3,442 s each on 16 vCPUs (AMD EPYC, Intel Xeon).", "HSE06 single point with a core hole, in VASP, from a semilocal warm-up, 4 runs (216 atoms): 3,780 to 4,248 s each on 16 vCPUs (AMD EPYC, Intel Xeon).", "PBEsol single points without a core hole and with each, in VASP, from a semilocal warm-up, 3 runs (216 atoms): 1,178 to 1,288 s each on 16 vCPUs (AMD EPYC, Intel Xeon).", "PBEsol single point without a core hole, in VASP, from a semilocal warm-up (216 atoms): 475 s on 16 vCPUs (AMD EPYC)."]}